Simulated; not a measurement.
{"material": "amorphous Ge₃₈In₁₀Se₅₂", "nominal_atomic_percent": {"Ge": 38.0, "In": 10.0, "Se": 52.0}, "how_its_cells_were_made": "A learned potential (a NEP) cooled 6 melts of about 100 atoms (starting temperature 1200 K) at 0.7 K/ps, under 0.3 GPa, and another, PET-MAD, annealed them. VASP, in r²SCAN+rVV10 without spin, then relaxed each glass's atoms and volume at 0 K. The melts were cooled under a load, which was chosen to bring six trial glasses near their measured densities. So fast a quench leaves more disorder than a real glass has, and the composition may really crystallise or unmix.", "cell": "Number 4 of 6. One cell's values scatter about the glass's.", "atoms_in_the_cell": {"Ge": 38, "In": 10, "Se": 52}, "structure": {"method": "A learned potential's quench, last relaxed in r²SCAN+rVV10 by our DFT code.", "cubic_cell_side_angstrom": 13.796, "positions_angstrom": {"Ge": [[4.55, 8.09, 2.64], [9.16, 7.1, 4.49], [8.7, 12.45, 5.57], [11.99, 13.01, 2.72], [9.34, 11.44, 13.66], [2.71, 8.72, 13.02], [11.72, 5.65, 7.82], [0.85, 2.37, 9.71], [3.34, 0.13, 8.37], [13.24, 2.62, 1.64], [9.18, 5.17, 7.66], [2.0, 0.95, 2.11], [10.19, 4.47, 1.75], [8.79, 8.15, 12.76], [7.45, 9.53, 2.42], [8.59, 4.23, 12.97], [7.61, 8.33, 6.03], [11.56, 2.82, 9.86], [4.75, 4.91, 0.14], [1.05, 5.04, 5.26], [10.99, 10.34, 5.51], [11.45, 1.94, 5.62], [6.24, 4.06, 10.52], [1.26, 12.67, 9.0], [10.37, 0.68, 13.08], [4.15, 1.02, 4.77], [12.72, 10.05, 7.44], [2.73, 6.36, 0.08], [10.99, 8.88, 1.92], [13.2, 7.64, 7.79], [5.89, 10.0, 5.47], [12.89, 6.5, 0.87], [5.31, 12.27, 0.36], [2.75, 7.53, 7.54], [4.99, 4.01, 2.45], [12.64, 13.25, 9.13], [5.22, 13.01, 6.82], [7.24, 0.02, 11.41]], "In": [[2.78, 0.37, 12.0], [12.83, 13.48, 11.95], [5.19, 5.2, 6.22], [0.84, 12.94, 5.36], [0.81, 10.64, 1.39], [7.68, 2.74, 4.73], [7.65, 10.88, 9.07], [7.4, 1.94, 9.34], [5.62, 7.52, 11.33], [0.77, 4.99, 10.37]], "Se": [[12.18, 13.52, 6.71], [3.89, 0.68, 0.51], [12.53, 4.79, 2.79], [2.36, 6.83, 2.38], [5.19, 12.49, 11.64], [8.23, 5.37, 10.81], [3.44, 10.33, 0.96], [3.42, 1.96, 9.98], [2.8, 4.98, 7.15], [4.45, 5.55, 10.08], [0.42, 1.91, 12.16], [9.3, 0.72, 4.39], [5.79, 5.87, 3.77], [7.22, 10.03, 13.77], [10.87, 5.55, 13.42], [2.23, 1.27, 6.5], [6.52, 12.0, 4.3], [1.3, 10.9, 7.29], [5.22, 10.65, 7.76], [8.87, 7.29, 2.12], [9.74, 2.41, 11.53], [6.72, 2.45, 2.38], [1.04, 7.51, 9.57], [11.35, 7.9, 4.85], [6.07, 2.78, 6.75], [9.28, 9.44, 7.38], [0.36, 9.05, 13.15], [13.26, 1.24, 3.87], [6.22, 6.74, 0.0], [9.56, 10.83, 2.71], [8.97, 12.16, 11.0], [13.37, 10.96, 3.72], [2.87, 12.88, 3.61], [7.97, 0.46, 13.69], [9.46, 4.76, 5.09], [11.81, 5.28, 10.23], [13.6, 12.97, 0.73], [7.48, 13.41, 7.78], [11.87, 11.0, 9.44], [7.82, 8.57, 10.38], [3.72, 9.27, 11.0], [10.87, 9.47, 13.12], [9.71, 2.73, 8.09], [5.74, 3.1, 12.69], [10.81, 1.88, 1.38], [13.22, 3.99, 6.91], [0.8, 5.18, 13.2], [0.78, 7.54, 5.81], [3.81, 9.15, 4.77], [6.36, 7.07, 7.59], [3.02, 3.08, 3.46], [1.4, 11.99, 11.3]]}}, "density": {"method": "The volume that VASP's r²SCAN+rVV10 gave after the learned potential's quench.", "known_error": "It was about 4% under the measured density in 32 chalcogenide glasses and films.", "g_per_cm3": 5.07}, "thermal_conductivity": {"method": "Calculated by the harmonic theory of Allen and Feldman, in r²SCAN+rVV10 without spin, by our plane-wave PAW DFT code. That relaxed the cell's atoms again at its volume, to 0.003 eV/Å, and found its force constants by perturbation theory, at 300 eV and Γ. They were interpolated to 4×4×4 wavevectors, with the long-ranged forces of the Born charges. A mode's diffusivity sums its couplings to the others by the heat flux, and we gave that sum's delta function a Gaussian's standard deviation of 0.4 meV, which is four spacings of the lower half of the modes. The modes have Bose–Einstein statistics, and the structure is frozen at every temperature. Anharmonicity, the long free paths of sound waves, any electrons' heat and a film's interfaces are left out.", "known_error": "It usually reads low, and it failed its check on changes. For about 35 chalcogenide glasses and films at room temperature, it gave a median of about 0.75 of the measured value, and 0.6 to 1.15 for eight in ten. Most bulk selenides read about 0.7, as did Ge₂Sb₂Te₅, the best-measured film, while one laboratory's films and two Te-rich glasses mostly read high. It followed the changes among bulk Ge–Ga–Se glasses, but among like tellurides it did worse than assuming none. Other temperatures are unchecked, and many such glasses soften or crystallise below 600 K.", "at_300_k_w_per_m_k": 0.222, "along_x_y_and_z_at_300_k_w_per_m_k": [0.21, 0.223, 0.233], "by_temperature_w_per_m_k": {"100 K": 0.195, "150 K": 0.21, "200 K": 0.217, "250 K": 0.22, "300 K": 0.222, "400 K": 0.224, "500 K": 0.225, "600 K": 0.226}}, "dielectric_response": {"method": "Perturbation theory in r²SCAN+rVV10 by our DFT code, on one shifted k-point, with the ions' part from the harmonic modes at Γ. One soft mode can dominate that part in a cell.", "known_error": "These weren't checked against measurements, and defect levels in a quenched cell's gap can inflate them. In 99 chalcogenide cells the electronic constant was a median 6% above that of a method in VASP, and the static one 9%. In this cell, the program warned that the k-points may be too few for this response.", "electronic_dielectric_constant": 11.5, "static_dielectric_constant": 24.6, "mean_born_charges_e": {"Ge": 2.24, "In": 3.25, "Se": -2.26}}, "run_times": ["r²SCAN+rVV10 relaxation, perturbation theory with a field and Allen–Feldman sums in our DFT code (100 atoms): 847 s on 16 vCPUs (AMD EPYC)."]}